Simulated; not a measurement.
{"formula": "NiRh4Al3", "space_group": "P4/mmm", "property": "relaxed structure and formation energy", "method": {"name": "r²SCAN", "program": "our DFT code", "known_error": "On magnetic metals in our tests, it missed measured formation enthalpies by 0.08 eV per atom and volumes by 2% on average. Its competing phases and elements may have used any of our builds. Put on one zero, their energies agreed within 0.13 meV per atom in nine of ten, but about one magnetic run in fifty ended in another state."}, "notes": ["A learned potential took the relaxation's first steps, and DFT finished it. No distortion of lower symmetry was looked for, except any that an order of spins or orbitals brings, so the crystal may be unstable against one.", "The hull is built from a list of measured and predicted phases of these elements, in the same method. Most of those were relaxed by a learned potential and then loosely by DFT, which in a few left the potential's cell as it was.", "In our tests the cohesive energies of 22 transition metals missed by 0.4 eV per atom on average, and a compound carries its elements' errors in proportion.", "The states at the Fermi level are averaged over about 0.1 eV.", "A label such as Al1 counts that element's sites, in the structure's order.", "The formation energy is relative to ferromagnetic fcc Ni, fcc Rh and fcc Al.", "Our list of phases has no other structure of this formula, so none was compared.", "r²SCAN can give a metal moments that are too large, or that the real one lacks, and can choose the wrong order."], "caution": "Some of these results are doubtful; see the notes after them.", "values": {"formation_energy_eV_per_atom": -0.886, "energy_above_hull_meV_per_atom": 5, "cohesive_energy_eV_per_atom": 5.53, "band_gap_eV": 0.0, "states_at_fermi_level_per_eV_per_atom": 0.23, "unenhanced_sommerfeld_coefficient_mJ_per_K2_per_mol_of_atoms": 0.55, "density_g_per_cm3": 8.78, "volume_Å3_per_atom": 13.04, "magnetic_order": "ferromagnetic", "kind_of_order_is_decided_in_this_method": false, "net_moment_μB_per_formula_unit": 1.79, "dimensions_of_bonding": 3, "is_polar": false, "nearest_neighbours_Å": {"Rh–Al": 2.56, "Ni–Rh": 2.57}, "neighbours": {"Ni": "8 Rh at 2.57 Å and 6 Al (2 at 2.96 and 4 at 2.97 Å)", "Rh": "6 Al (4 at 2.56 and 2 at 2.57 Å), 2 Ni at 2.57 Å and 6 Rh (1 at 2.94, 4 at 2.97 and 1 at 2.98 Å)", "Al1": "8 Rh at 2.56 Å, 2 Ni at 2.96 Å and 4 Al at 2.97 Å", "Al2": "8 Rh at 2.57 Å, 2 Al at 2.96 Å and 4 Ni at 2.97 Å", "Al3": "8 Rh at 2.56 Å and 6 Al (2 at 2.96 and 4 at 2.97 Å)"}, "lowest_mixture_of_other_formulas": [{"formula": "NiRh6Al5", "space_group": "Cmmm", "share_of_atoms": 0.9, "formation_energy_eV_per_atom": -0.989, "structure_is_by_analogy": true}, {"formula": "Ni4Rh", "space_group": "I4/m", "share_of_atoms": 0.062, "formation_energy_eV_per_atom": -0.002, "structure_is_from": "Alexandria"}, {"formula": "Rh", "share_of_atoms": 0.037}], "energy_above_that_mixture_meV_per_atom": 5}, "structure": {"cell": {"a": 4.194, "c": 5.929}, "sites": [["Ni", "1a", 0, 0, 0], ["Rh", "4i", 0, 0.5, 0.2517], ["Al", "1b", 0, 0, 0.5], ["Al", "1c", 0.5, 0.5, 0], ["Al", "1d", 0.5, 0.5, 0.5]], "relaxed_in": "r²SCAN", "before_relaxation": {"source": "a calculated one from the Alexandria database", "space_group": "P4/mmm", "cell": {"a": 4.237, "c": 5.973}, "sites": [["Ni", "1a", 0, 0, 0], ["Rh", "4i", 0, 0.5, 0.2512], ["Al", "1b", 0, 0, 0.5], ["Al", "1c", 0.5, 0.5, 0], ["Al", "1d", 0.5, 0.5, 0.5]]}}, "repeats": [{"of": "relaxation and ground state", "report": ["VASP relaxed NiRh₄Al₃ again in r²SCAN, from our DFT code's structure but with its own starting spins, with VASP's own PAW files and energies of the elements. Our DFT code's values are in brackets.", "It has space group P4/mmm, with a = 4.194 Å (4.194 Å), c = 5.927 Å (5.929 Å).", "Formation energy: −0.883 eV per atom (−0.886).", "Volume: 13.03 Å³ per atom (13.04).", "Gap: 0.00 eV (0.00).", "Net moment: 0.00 μB per formula unit (1.79).", "Largest site moment: 1.12 μB (1.13).", "Magnetism: antiferromagnetic, with no net moment. Spins are opposed in half of the Ni–Ni pairs at 4.19 Å and in 2/3 at 5.93 Å. The spins form alternating (100) layers, 4.2 Å apart. The moments within atomic spheres, whose radii are about 0.4 of each atom's shortest bond and so grow with it, are Ni ±1.12; Rh ±0.14 and 0.00 μB.", "This is the lowest state found from seven collinear starts. On the structure relaxed from parallel spins, rougher runs with fewer k-points give the states these energies in meV per Ni, by the share of Ni–Ni pairs that are opposed: this order (half at 4.20 Å, none at 5.91 Å and all at 5.93 Å), −19.1; parallel, 0; none at 4.20 Å, all at 5.91 Å and none at 5.93 Å, +4.2; all at 4.20 Å, all at 5.91 Å and none at 5.93 Å, +36. With each relaxed and with the full k-points, this state lies 18.0 meV per Ni below parallel spins. The list leaves out further states, from +74 up."], "run_times": {"this_calculation": ["The learned potential PET-OMat, finite-difference Hessian to precondition DFT's relaxation, 3 runs: from 9 s to 13 s (both of those: 16 atoms) on 4 vCPUs (Intel Xeon), summing to 34 s."]}}], "notes_on_the_results": {"notes": ["The relaxed crystal is itself among the listed phases, one from Alexandria.", "The magnetic order is undecided, since an order that lay near or below parallel spins in rougher runs has no final run on this structure."]}, "run_times": {"relaxation_and_ground_state": ["The learned potential PET-OMat, first guess at the structure, which DFT may not use (8 atoms): 8 s on 4 vCPUs (AMD EPYC).", "Our DFT code, r²SCAN single point (8 atoms, 96 k-points, spin-polarised): 13 s on 4 vCPUs (AMD EPYC).", "Our DFT code, r²SCAN single point (16 atoms, 250 k-points, spin-polarised, light settings): 11 s on 16 vCPUs (AMD EPYC).", "Our DFT code, r²SCAN relaxation, 2 runs (spin-polarised): 8 s (8 atoms, 392 k-points, 4 steps) and 22 s (16 atoms, 200 k-points, 5 steps) on 16 vCPUs (AMD EPYC).", "Our DFT code, r²SCAN single point, 5 runs (8 atoms): from 8 s (490 k-points, light settings) to 20 s (864 k-points, spin-polarised) on 4 vCPUs (AMD EPYC), summing to 66 s.", "Our DFT code, r²SCAN single point, 8 runs (spin-polarised): from 7 s (16 atoms, 256 k-points, light settings) to 34 s (16 atoms, 432 k-points) on 16 vCPUs (AMD EPYC), summing to 2.3 min.", "Our DFT code, r²SCAN single point with band energies (8 atoms, 840 k-points, bands at 354 k-points, spin-polarised): 18 s on 16 vCPUs (AMD EPYC).", "Together these used 58 vCPU-minutes."]}}